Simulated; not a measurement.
{"formula": "SrCrIrO6", "space_group": "P312", "property": "effective masses", "method": {"name": "r²SCAN without spin–orbit coupling or phonons, as the bare bands' conductivity masses, averaged over each edge's carriers at 300 K", "program": "The DFT code and BoltzTraP2 26.3.1"}, "notes": ["A carrier's mass is the harmonic mean over directions.", "The distance to the next band is the least at one k-point, among the states within 0.1 eV of the edge.", "The masses are averaged over magnetic domains.", "Spin–orbit coupling on its heavy atoms can change the masses markedly.", "The moments are held in their order, which a real crystal may have lost at 300 K. Another order, even of nearly the same energy, can halve or double a heavy mass.", "Values are capped at 50 mₑ. A heavier mass is only rough, and the interpolation's noise can make it far too light.", "The magnetic cell is 4 times as large as the crystal's primitive cell. That folds the bands, so the next band can be the same one, brought from another wavevector.", "The remaining notes are on the crystal's structure and ground state.", "The magnetic orders were compared without spin–orbit coupling, which is strong on Ir, and can change which is lowest.", "r²SCAN can choose the wrong magnetic order, or give one to a crystal that really has none."], "caution": "Some of these results are doubtful; see the notes after them.", "structure": {"cell": {"a": 5.106, "c": 5.336}, "sites": [["Sr", "1a", 0, 0, 0], ["Cr", "1d", "1/3", "2/3", 0.5], ["Ir", "1f", "2/3", "1/3", 0.5], ["O", "6l", 0.3767, -0.005, 0.6964]], "relaxed_in": "r²SCAN", "starting_structure": "a calculated one from the Alexandria database"}, "values": {"electron_mass_mₑ": 3.3, "electron_masses_by_direction_mₑ": {"in the ab plane": 2.2, "along c": "over 50"}, "electron_density_of_states_mass_mₑ": 4.5, "effective_density_of_conduction_states_at_300_K_per_cm3": 2.4e+20, "distance_to_the_next_conduction_band_of_its_spin_eV": 0.0, "hole_mass_mₑ": 4.5, "hole_masses_by_direction_mₑ": {"in the ab plane": 3.1, "along c": "over 50"}, "hole_density_of_states_mass_mₑ": 4.7, "effective_density_of_valence_states_at_300_K_per_cm3": 2.6e+20, "distance_to_the_next_valence_band_of_its_spin_eV": 0.0}, "ground_state": {"method": "r²SCAN", "program": "dft", "energy_above_hull_meV_per_atom": 193, "magnetic_order": "antiferromagnetic"}, "notes_on_the_results": {"notes": ["Electrons: 2.24 mₑ in the ab plane and 150 along c, with a harmonic mean of 3.33. Their density-of-states mass, with all bands and valleys, is 4.54 mₑ. At the edge's own wavevector, the next band of its spin lies 0.07 eV higher. Among the states within 0.1 eV of the edge, that vertical distance falls to zero.", "Holes: 3.08 mₑ in the ab plane and 80 along c, with a harmonic mean of 4.54. Their density-of-states mass, with all bands and valleys, is 4.73 mₑ. At the edge's own wavevector, the next band of its spin lies 0.13 eV lower. Among the states within 0.1 eV of the edge, that vertical distance falls to zero.", "The gap of these bands, 0.27 eV, is well under HSE06's, 1.71, but HSE06 can overstate the gaps of such compounds, so either may be the nearer.", "The real crystal may be a metal, without these band edges.", "The remaining notes are on the crystal's structure and ground state.", "In its magnetic order, a distortion strains the crystal by up to 1.3% and shifts atoms by up to 0.05 Å, which is averaged out in the structure that is given.", "The ground state's band edges weren't searched for again with spin–orbit coupling, so its gap with that may be too wide.", "Without a U, the gap in r²SCAN of a compound with moments on an open d shell can be several times too narrow."], "on_the_method": {"known_error": "We have no test on magnets or on bands as narrow as its electrons' and holes', whose masses depend strongly on the functional, and whose real carriers often hop as small polarons."}}, "run_times": {"this_property": ["r²SCAN single point with band energies, 6 runs (36 atoms, 300 k-points, spin-polarised): from 83 s (bands at 1 k-point) to 8.6 min (bands at 320 k-points) on 16 vCPUs (AMD EPYC), summing to 27 min.", "BoltzTraP2, band interpolation and Boltzmann transport (36 atoms, 20 bands, 414 irreducible k-points): 9 s on 4 vCPUs (AMD EPYC).", "Together these used 7.3 vCPU-hours."]}}